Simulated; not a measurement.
{"formula": "Y2NiCoO6", "space_group": "R-3", "property": "refractive index and optical absorption", "method": {"name": "r²SCAN+U by independent particles, moved to HSE06's gap, without excitons, local fields, phonons or spin–orbit coupling", "program": "dft", "known_error": "We have no test on magnets, and in our tests on 54 other crystals with direct gaps over 1.2 eV, it missed the refractive index measured below the gap by 3% on average."}, "notes": ["In a magnet one shift for all transitions is crude, and those within an ion's own shell, which colour many such crystals, are missing.", "The onsets share the error of HSE06's gap. In our tests on 44 magnetic insulators of 3d metals, HSE06 missed the measured gap, mostly an edge of absorption, by 0.7 eV on average, and was usually too wide.", "Coordinates of k are in the reciprocal axes of the conventional cell.", "The remaining notes are on the crystal's structure and ground state.", "In our tests on oxides, the gap in r²SCAN with a U missed measured ones by 0.5 eV on average, and was about as often too wide as too narrow.", "r²SCAN+U can choose the wrong magnetic order, or give one to a crystal that really has none."], "values": {"refractive_index_at_long_wavelengths": 2.71, "electronic_permittivity": 7.37, "refractive_index_at_589_nm": 3.85, "refractive_index_at_589_nm_by_polarisation": {"across c": 3.87, "along c": 3.81}, "birefringence_at_long_wavelengths": 0.052, "birefringence_at_589_nm": 0.058, "abbe_number": null, "onset_of_direct_absorption_at_1_per_μm_eV": 2.08, "onset_above_band_gap_eV": 0.32, "onset_of_direct_absorption_at_10_per_μm_eV": 2.26, "direct_absorption_at_589_nm_per_μm": 1.6, "efficiency_of_an_ideal_solar_cell_0.5_μm_thick_by_direct_absorption_percent": 17.0}, "structure": {"cell": {"a": 5.409, "c": 12.546}, "sites": [["Y", "6c", 0, 0, 0.2544], ["Ni", "3a", 0, 0, 0], ["Co", "3b", 0, 0, 0.5], ["O", "18f", 0.0165, 0.4194, 0.2505]], "relaxed_in": "r²SCAN+U (U = 2.4 eV on Ni and 2.3 eV on Co)", "starting_structure": "a guess, made by putting other elements into another crystal's structure, and relaxing or resizing it with learned potentials"}, "ground_state": {"method": "r²SCAN+U", "program": "dft", "energy_above_hull_meV_per_atom": 49, "magnetic_order": "ferromagnetic"}, "notes_on_the_results": {"notes": ["Every transition is moved up by 0.88 eV, which makes the least direct gap 2.07 eV, as in HSE06. The band gap in HSE06 is 1.77 eV, and without phonons nothing is absorbed between the two.", "The transition across r²SCAN+U's least direct gap, at the zone-boundary point k = (0.5, 0, 0.5), is weak: its Kane energy 2|p|²/m is 0.72 eV, as a mean over polarisations (1.0 across c and 0.13 along c). The first transition at that point whose mean Kane energy is 1 eV or more lies 0.23 eV higher.", "Some polarisation reaches 1 per μm at 2.07 eV, and at 2.18 eV all of them do, a spread of 0.10 eV. By axis, it is first reached at 2.07 eV across c and 2.18 eV along c.", "Up to 9 eV, the mean ε₂, smoothed by 0.1 eV, has peaks of 15 at 2.4 eV, 4.5 at 4.5 eV and 6.2 at 8.1 eV.", "Light of 589 nm lies above the direct gap, so the index there is the real part of a complex one, which we haven't tested and which can change fast with the wavelength. The mean index doesn't rise from 656 nm to 486, where it is 3.32 and 2.50, so it has no Abbe number.", "Sunlight (AM1.5G) offers 20.6 mA/cm² above the band gap of 1.77 eV, of which a film 500 nm thick on a mirror, with no reflection at its front, absorbs 12.7 by direct transitions. With only the radiative loss of a perfect absorber with that gap, a film's efficiency would be 17.0%.", "The remaining notes are on the crystal's structure and ground state.", "The crystal lies 49 meV per atom above another structure of this formula, one built by analogy with a form of Sm₂NiCoO₆, in space group P2_1/c."]}, "run_times": {"this_property": ["HSE06 single point with band energies (10 atoms, 4×4×4 k-mesh, bands at 2 k-points, spin-polarised): 20 s on 16 vCPUs (AMD EPYC).", "r²SCAN+U single point with independent-particle optics (10 atoms, 8×8×8 k-mesh, 94 bands, k·p interpolation between the k-points, spin-polarised): 48 s on 16 vCPUs (AMD EPYC).", "r²SCAN+U single point with independent-particle optics (10 atoms, 8×8×8 k-mesh, 1 k-point for the optics, 33 empty bands, spin-polarised): 32 s on 16 vCPUs (AMD EPYC).", "Together these used 27 vCPU-minutes."]}}